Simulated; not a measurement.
{"step": "H in the O vacancy → the vacancy + H on a nearby anion, in a cell of charge +1", "site": "a vacancy of O", "place": "1.4 Å into the amorphous Al₂O₃ from interface 1, β-Ga₂O₃(-201) under amorphous Al₂O₃", "stack": "amorphous Al₂O₃ on β-Ga₂O₃(-201)", "series": ["the reactions of one O vacancy (at O264, a vacancy of O) in a stack of amorphous Al₂O₃ on β-Ga₂O₃(-201), by the reagent", "the step H in the O vacancy → the vacancy + H on a nearby anion, in a cell of charge +1, at the O vacancy of amorphous Al₂O₃ in a stack of amorphous Al₂O₃ on β-Ga₂O₃(-201), by its depth at interface 1, β-Ga₂O₃(-201) under amorphous Al₂O₃"], "model": "The clean cell has 270 atoms and is 10.6 × 10.6 Å in the plane. It repeats 14 Å of β-Ga₂O₃ and 11 Å of amorphous Al₂O₃, with no vacuum. The periodic stack has 14 Å of β-Ga₂O₃(-201), at its own lattice, and 11 Å of amorphous Al₂O₃, with two abrupt interfaces and no hydrogen. The glass was melted and quenched between the crystal's faces, with springs to keep the crystal whole, on the learned potential NEP89, and then annealed on the learned potential PET-MAD, while a restraint kept the layers from polarising along the normal. This one was chosen from 8 that r²SCAN relaxed, by their energies, gaps, built-in fields and odd coordinations. r²SCAN aged it by keeping whichever of 350 local disturbances lowered it, and relaxed its atoms and its period. It keeps a mean in-plane tension of 4 GPa, the interfaces' own included. It is one model of many possible local structures. The Al₂O₃ has partly ordered, following the crystal, with its O in five planes, so it is no true glass, though its band edges are taken as the glass's.", "method": "Plane-wave PAW DFT in our DFT code, with waves that fade out about a cutoff of 510 eV and end at 561, the one k-point (¼, ¼, ¼) and 0.01 eV of Gaussian smearing. A model of springs sketched routes for this step, with its possible partners and the sides from which they meet. A learned potential followed those, and proposed 4 routes. The meta-GGA r²SCAN took a single point at each one's top, and relaxed the ends of each, with all atoms free in a fixed lattice. It ran a climbing-image nudged elastic band of five inner images on 1 of them. The screened hybrid HSE06 then relaxed that route's ends and band again. The values in the double range-separated hybrid HISS are single points on HSE06's structures. A charge's periodic images are removed by this study's own solution of Komsa and Pasquarello's model for layered dielectrics. A band edge is the bulk's in the same functional, lined up by the potential in its layer. Every functional's start, top and end were solved with a search for lower electronic states. This is one step at one site of one model, and another mechanism can be lower. The energies have no vibrations, tunnelling or temperature.", "known_errors": "Against 10 measured activation energies of H₂'s reaction with dangling bonds and of the H's loss, with zero-point terms, HSE06 was 0.35 eV off on average (16% of their size). That missed our marks, but beat predicting no change between like cases. The others' mean misses were: HISS 0.36 eV (17%), r²SCAN 0.39 eV (18%). At the Si and Ge of a channel, its barriers counted from H₂ in the gas were on average 0.33 eV too low (21%), and its energies to free an H atom 0.48 eV too high (18%). Some of the measured barriers count from H₂ dissolved in the oxide, which could move that first error by 0.1 eV (6%) either way. Those are all in Si, SiGe, SiC or SiO₂, and no other material's, passivant's or step's energy was checked. In 162 cases drawn at random, a wider search from another seed found a top over 0.1 eV lower in r²SCAN for 11, by up to 1.05 eV (65% of its barrier). In 124 cases, VASP's r²SCAN barrier on the same structures differed by 0.01 eV on average (0.9%).", "notes": ["In r²SCAN another route's end, with the products placed otherwise, lies 0.19 eV under this one's, so the barrier from there is that much higher.", "The two paths differ in whether Al175–O211 changes, so some of the functionals' spread may come from that."], "conventions": "The reaction energy is the end's less the start's. Each is this route's own local minimum, with the reactants or the products side by side, and their lowest form can lie well under it. Atoms keep their numbers in the clean stack, but for added ones and the site's own H, which follow those, and z runs across the layers. Each near atom is given in one periodic image, so a bond may cross the cell's edge. An IAO charge is an atom's charge in our DFT code's intrinsic atomic orbitals. This thin cell's gap is wider than the bulk's, so it can hold a carrier on atoms that it would leave in a thick layer.", "bonds_in_HSE06": {"broken": ["Al175–O211", "Al179–O261", "Al182–H271", "Al193–O221"], "formed": ["O221–H271"]}, "barrier_eV": {"HSE06": 2.84, "HISS": 3.04, "r²SCAN": 2.9}, "reverse_barrier_eV": {"HSE06": 0.95, "HISS": 1.05, "r²SCAN": 0.82}, "reaction_energy_eV": {"HSE06": 1.88, "HISS": 2.0, "r²SCAN": 2.08}, "agreement_of_the_functionals": {"spread_of_the_barrier": "0.20 eV, or 7% of HSE06's barrier", "all_give_the_reaction_energy_one_sign": true}, "paths": {"HSE06": {"distance_along_it_angstrom": [0.0, 0.69, 1.43, 2.12, 2.6, 3.23, 3.76], "uncorrected_energy_eV": [0.0, 0.27, 1.33, 2.84, 2.35, 2.01, 1.88], "lengths_angstrom": {"Al175–O211": [2.27, 2.49, 2.56, 2.58, 2.61, 2.65, 2.63], "Al179–O261": [1.99, 2.09, 2.27, 2.33, 2.42, 2.56, 2.55], "Al182–H271": [1.77, 1.75, 1.85, 2.21, 2.55, 2.95, 3.18], "Al193–O221": [2.01, 2.18, 2.58, 2.59, 2.75, 2.85, 2.81], "Al193–H271": [2.35, 2.06, 1.98, 2.02, 2.22, 2.56, 2.94], "O221–H271": [2.96, 2.58, 2.08, 1.29, 0.99, 0.97, 0.98]}}, "r²SCAN": {"distance_along_it_angstrom": [0.0, 0.66, 1.36, 2.09, 2.59, 3.18, 3.66], "uncorrected_energy_eV": [0.0, 0.29, 1.34, 2.9, 2.5, 2.2, 2.08], "lengths_angstrom": {"Al179–O261": [2.01, 2.09, 2.23, 2.28, 2.4, 2.52, 2.52], "Al182–H271": [1.78, 1.76, 1.85, 2.24, 2.6, 2.97, 3.19], "Al193–O221": [2.01, 2.2, 2.54, 2.58, 2.77, 2.79, 2.78], "Al193–H271": [2.34, 2.05, 1.93, 2.0, 2.22, 2.57, 2.91], "O221–H271": [2.96, 2.58, 2.08, 1.27, 1.0, 0.97, 0.98]}}}, "hydrogen's_vibrations_in_r²SCAN": {"moving_atoms_with_all_others_held": ["H271"], "harmonic_modes_per_cm": {"start": [792, 931, 1312], "top": ["1268i", 906, 1258], "end": [739, 1086, 3299]}, "zero_point_energy_to_add_eV": {"barrier": {"H": -0.054, "D": -0.038}, "reverse_barrier": {"H": -0.184, "D": -0.13}, "reaction_energy": {"H": 0.129, "D": 0.092}}}, "rates": {"about": "Estimates as (kT/h) exp(−barrier/kT), with any zero-point term above, and with no entropy or tunnelling. They are for atoms that already lie as at that end, so the supply of a reactant isn't in them. A barrier under 0.15 eV has none, nor has a path with no top between its ends, or an end that is held or that lies over a dip. The isotope ratio is from the harmonic partition functions of the modes above. An error of 0.1 eV is a factor of 18 at 125 °C, and of 6 at 400 °C.", "forward at 125 °C": {"log10_per_second": {"HSE06": -22.3, "HISS": -24.9, "r²SCAN": -23.1}, "spread_in_decades": 2.6, "rate_over_that_with_D_for_every_moving_H": 1.7}, "forward at 400 °C": {"log10_per_second": {"HSE06": -7.7, "HISS": -9.2, "r²SCAN": -8.2}, "spread_in_decades": 1.5, "rate_over_that_with_D_for_every_moving_H": 1.5}, "reverse at 125 °C": {"log10_per_second": {"HSE06": 3.2, "HISS": 2.0, "r²SCAN": 4.9}, "spread_in_decades": 2.9, "rate_over_that_with_D_for_every_moving_H": 5.0}, "reverse at 400 °C": {"log10_per_second": {"HSE06": 7.4, "HISS": 6.7, "r²SCAN": 8.4}, "spread_in_decades": 1.7, "rate_over_that_with_D_for_every_moving_H": 2.7}}, "electrons_in_HSE06": {"gap of β-Ga₂O₃, eV": 4.19, "start": {"iao_charges": {"H271": -0.26, "Al182": 1.27, "Al179": 1.23, "Al193": 1.28, "O221": -0.89}}, "top": {"iao_charges": {"H271": 0.18, "Al182": 1.02, "Al179": 1.2, "Al193": 1.15, "O221": -0.84}, "localised orbitals over the valence edge of β-Ga₂O₃": [{"eV": 1.83, "spin": "both", "filling": 1.0, "largest_shares": {"H271": 0.27, "Al182": 0.16, "O221": 0.11, "Al179": 0.08}}, {"eV": 5.75, "spin": "both", "filling": 0.0, "largest_shares": {"Al179": 0.17, "H271": 0.11, "O221": 0.05, "Al182": 0.04}}]}, "end": {"iao_charges": {"H271": 0.39, "Al182": 0.98, "Al179": 0.98, "Al193": 1.19, "O221": -0.76}, "localised orbitals over the valence edge of β-Ga₂O₃": [{"eV": 2.19, "spin": "both", "filling": 1.0, "largest_shares": {"Al182": 0.28, "Al179": 0.22, "Al193": 0.1, "O269": 0.05}}]}}, "ends_in_HSE06": {"start": [{"atom": "H271", "bonds_angstrom": {"Al182": 1.773}}, {"atom": "Al182", "bonds_angstrom": {"O256": 1.76, "O126": 1.769, "O223": 1.769, "H271": 1.773}, "bond_angles_degrees": [97.3, 106.1, 109.1, 111.5, 114.7, 117.8]}, {"atom": "Al179", "bonds_angstrom": {"O233": 1.863, "O210": 1.868, "O269": 1.879, "O261": 1.989, "O251": 2.008}}, {"atom": "Al193", "bonds_angstrom": {"O232": 1.828, "O246": 1.849, "O261": 1.934, "O221": 2.013, "O266": 2.014}}, {"atom": "O221", "bonds_angstrom": {"Al161": 1.796, "Al165": 1.811, "Al193": 2.013}, "bond_angles_degrees": [102.8, 115.4, 133.8]}], "end": [{"atom": "H271", "bonds_angstrom": {"O221": 0.977}}, {"atom": "Al182", "bonds_angstrom": {"O256": 1.821, "O223": 1.826, "O126": 1.847}, "bond_angles_degrees": [101.1, 104.3, 110.0]}, {"atom": "Al179", "bonds_angstrom": {"O251": 1.887, "O233": 1.897, "O269": 1.921, "O210": 1.957}, "bond_angles_degrees": [81.1, 83.1, 84.0, 93.4, 101.7, 156.8]}, {"atom": "Al193", "bonds_angstrom": {"O261": 1.801, "O246": 1.834, "O232": 1.844, "O266": 2.005}, "bond_angles_degrees": [82.8, 84.4, 95.1, 102.0, 118.0, 157.3]}, {"atom": "O221", "bonds_angstrom": {"H271": 0.977, "Al161": 1.828, "Al165": 1.841}, "bond_angles_degrees": [102.0, 120.0, 124.5]}]}, "near_atoms_in_HSE06_angstrom": {"start": {"H271": [1.21, 1.18, 0.09], "O221": [-0.94, -0.86, 0.22], "Al193": [-0.67, 0.73, 1.43], "Al182": [2.32, -0.01, -0.62], "Al161": [0.17, -2.06, -0.52], "O256": [1.81, -1.58, -0.01], "O266": [-1.68, 1.88, 0.12], "O136": [-0.41, 0.6, -2.45], "O246": [0.32, -0.35, 2.56], "Ga57": [-1.6, 1.77, -1.74], "Al165": [-2.54, -1.51, 0.77], "O232": [-2.29, 0.52, 2.25], "O125": [0.16, -2.15, -2.34], "O126": [2.34, -0.05, -2.38], "O261": [-0.15, 2.51, 1.99], "O209": [-3.62, -0.2, 0.18], "Al179": [1.57, 2.87, 1.06], "Al163": [-0.78, -1.62, 3.24], "O231": [-2.04, -2.31, 2.25], "Ga52": [-1.06, -0.95, -3.42], "O223": [3.82, 0.68, 0.03], "O253": [-0.43, -3.69, -0.01], "Al194": [-3.44, 1.48, 1.03], "O131": [-2.63, -1.5, -2.42], "O233": [0.46, 3.95, 0.03], "O269": [2.64, 1.91, 2.27], "Al152": [-1.31, 3.64, 0.95], "O251": [3.24, 3.27, 0.02], "Al175": [-0.87, 3.65, 3.68], "O211": [-0.65, 5.16, 2.01]}, "top, those over 0.1 Å from the start": {"H271": [0.0, 0.0, 0.0], "O221": [-0.85, -0.96, 0.0], "Al193": [-0.59, 1.01, 1.65], "Al182": [2.13, 0.03, -0.58], "Al161": [0.27, -2.19, -0.64], "O256": [1.86, -1.66, -0.05], "Al165": [-2.46, -1.52, 0.67], "O232": [-2.25, 0.61, 2.29], "O125": [0.19, -2.2, -2.43], "O261": [-0.29, 2.73, 2.19], "Al179": [1.68, 2.97, 0.99], "O231": [-1.98, -2.25, 2.18], "O223": [3.68, 0.73, 0.02], "O253": [-0.38, -3.74, -0.1], "Al152": [-1.35, 3.74, 1.0], "Al175": [-0.9, 3.59, 3.78], "O211": [-0.67, 5.33, 1.89]}, "end, those over 0.1 Å from the start": {"H271": [-0.95, -0.43, -0.84], "O221": [-0.96, -1.08, -0.12], "Al193": [-0.56, 1.07, 1.66], "Al182": [2.15, 0.15, -0.52], "Al161": [0.34, -2.25, -0.65], "O136": [-0.47, 0.54, -2.35], "Al165": [-2.55, -1.58, 0.66], "O232": [-2.24, 0.62, 2.29], "O125": [0.2, -2.2, -2.42], "O261": [-0.38, 2.76, 2.25], "Al179": [1.75, 2.79, 0.85], "O231": [-1.95, -2.24, 2.14], "O253": [-0.36, -3.76, -0.11], "Al152": [-1.34, 3.77, 1.04], "O251": [3.34, 3.29, -0.03], "Al175": [-0.93, 3.58, 3.82], "O211": [-0.68, 5.35, 1.88]}}, "run_times": ["r²SCAN relaxation in our DFT code (270 atoms): 60 s on 16 vCPUs (AMD EPYC).", "r²SCAN single point with a search for lower states in our DFT code, 4 runs (270 atoms): 108 to 321 s each on 16 vCPUs (AMD EPYC, Intel Xeon).", "sketches of the reaction's routes from a model of springs: 4 s on 2 vCPUs (AMD EPYC).", "searches for saddles and their ends with a learned potential, and not DFT (270 atoms): 40 s on one shared H100.", "r²SCAN single point in our DFT code, 4 runs (270 atoms): 33 to 118 s each on 16 vCPUs (AMD EPYC, Intel Xeon).", "r²SCAN relaxation of a reaction's end in our DFT code, 8 runs (270 atoms): 63 to 229 s each on 16 vCPUs (AMD EPYC, Intel Xeon).", "r²SCAN elastic band in our DFT code (270 atoms): 771 s on 16 vCPUs (Intel Xeon).", "HSE06 relaxation in our DFT code (270 atoms): 278 s on 16 vCPUs (AMD EPYC).", "HSE06 single point with a search for lower states in our DFT code, 4 runs (270 atoms): 558 to 1,253 s each on 32 vCPUs (AMD EPYC, Intel Xeon).", "HSE06 relaxation of a reaction's end in our DFT code, 2 runs (270 atoms): 349 to 806 s each on 16 vCPUs (Intel Xeon, Intel Xeon 6975P-C).", "HSE06 elastic band in our DFT code (270 atoms): 3,898 s on 32 vCPUs (AMD EPYC 9755).", "HISS single point with a search for lower states in our DFT code, 4 runs (270 atoms): 734 to 1,704 s each on 32 vCPUs (AMD EPYC, Intel Xeon).", "r²SCAN displacements of hydrogen in our DFT code, 3 runs (270 atoms): 201 to 312 s each on 16 vCPUs (AMD EPYC, Intel Xeon)."]}